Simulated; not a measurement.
{"property": "how strain changes a point defect's energies", "host": "WC-type TaN", "formula": "TaN", "defect": "O on a site of N", "symbol": "O_N", "method": "Plane-wave PAW DFT, in a supercell of 96 sites with 5×5×4 k-points, Methfessel–Paxton smearing of 0.2 eV and the defect's own symmetry, at 0 K and without vibrations, dispersion or spin–orbit coupling. It started on that site and was rattled and relaxed, and no other site was searched. PBEsol relaxed the atoms to 0.005 eV/Å without strain, and to 0.01 at each strain of the series. r²SCAN and RPBE each moved the atoms again, without strain. Each method has its own lattice and elastic constants, and its cutoff's middle is 510 eV in PBEsol, 570 eV in r²SCAN and 510 eV in RPBE. Each relaxed cell was searched for lower electronic states of that symmetry. A strained one starts from the unstrained structure and magnetic order, so another form may come lower under strain. Dipoles come from the stress less the perfect supercell's, averaged over the defect's own symmetry.", "known_error": "On about 4×4×4 k-points the main method (PBEsol, or RPBE in Fe, Co and Ni) missed 63 measured volumes of solutes and vacancies in elemental metals by just over 25% of their mean size on average, with every clear sign right, which narrowly fails a mark that was set beforehand. It was worst in iron and for both vacancies that were checked, whose contractions came out about twice the measured ones. No compound was checked. The series' departures from straight lines depend on the k-mesh, and are unsure.", "definitions": "Strain and stress are positive in tension. The conventional cell's a lies along x and its b in the plane of x and y, and tensors are listed as xx, yy, zz, yz, xz and xy. The elastic dipole is minus the formation energy's slope in the strain, with the atoms' chemical potentials fixed. The relaxation volume is that energy's slope in the pressure, where 1 Å³ is 6.24 meV/GPa. It's the crystal's change of volume at a fixed number of sites. An atom's listed neighbours are only its nearest, and may leave out bonds that are over about a tenth longer. Under biaxial strain the crystal is a film on the named plane with a free face, and under uniaxial stress a bar along the named direction with free sides, both by linear elasticity.", "notes": ["In this host the slopes under biaxial strain or uniaxial stress may depend on the k-mesh. In three of eight repeats on a finer k-mesh in non-cubic metals, a single defect's slope under biaxial strain or uniaxial stress moved by 12 to 17%, while its volume held.", "In r²SCAN the program doubted the state or energy of the defect (carriers_across_gap).", "In RPBE the program doubted the state or energy of the defect (carriers_across_gap).", "At some strains the program doubted the state or energy of the defect (carriers_across_gap)."], "host_crystal": {"space_group": "P-6m2", "a_b_c_Å": {"PBEsol": [2.924, 2.924, 2.871], "r²SCAN": [2.936, 2.936, 2.885], "RPBE": [2.964, 2.964, 2.913]}, "volume_per_atom_Å3": {"PBEsol": 10.63, "r²SCAN": 10.77, "RPBE": 11.08}, "bulk_modulus_GPa": {"PBEsol": 359, "r²SCAN": 356, "RPBE": 319}, "elastic_constants_in_PBEsol_GPa": {"C11": 666, "C12": 216, "C13": 156, "C33": 852, "C44": 254, "C66": 225}}, "structure_in_PBEsol": {"point_group_within_0.04_Å": "-6m2", "in_words": "One O has 6 Ta at 2.24 Å, and lies on a site of N, which in the perfect crystal has 6 neighbours at a mean 2.22 Å.", "nearest_atoms_Å": ["O 0.00 0.00 0.00", "Ta 1.48 0.85 1.45", "Ta 0.00 -1.71 1.45", "Ta -1.48 0.85 -1.45", "Ta -1.48 0.85 1.45", "Ta 1.48 0.85 -1.45", "Ta 0.00 -1.71 -1.45"]}, "Bader_charges_and_volumes_in_PBEsol": "O -1.28 e and 9.0 Å³; the perfect host's N -1.57 e and 9.6 Å³; the perfect host's Ta +1.57 e and 11.6 Å³", "elastic_dipole_eV": {"PBEsol": [-0.3, -0.3, 2.8, 0.0, 0.0, 0.0], "r²SCAN": [-0.5, -0.5, 3.6, 0.0, 0.0, 0.0], "RPBE": [0.0, 0.0, 3.7, 0.0, 0.0, 0.0]}, "relaxation_volume_Å3": {"PBEsol": 0.3, "r²SCAN": 0.3, "RPBE": 0.6}, "slopes_of_the_formation_energy": {"meV_per_%_of_biaxial_strain": {"(0 0 1)": {"PBEsol": 17, "r²SCAN": 23, "RPBE": 12}}, "meV_per_%_of_strain_under_uniaxial_stress": {"[1 0 0]": {"PBEsol": 6, "r²SCAN": 8, "RPBE": 4}}}, "agreement_of_the_methods": "Each of the defect's volumes and slopes has 3 methods. Of the 2 that aren't close to zero, they agree on every sign, and their range is a median 48% of the largest size.", "series_in_PBEsol": {"hydrostatic_pressure": {"volume_change_%": [-1.5, 0.0, 1.5], "pressure_GPa": [5.57, 0.0, -5.19], "defect": {"change_in_formation_energy_meV": [8, 0, -10], "mean_distance_from_O_to_its_6_nearest_Ta_Å": [2.228, 2.24, 2.253]}}, "biaxial_strain_on_(0 0 1)": {"strain_%": [-2.0, -1.0, 0.0, 1.0, 2.0], "stress_GPa": [-17.87, -8.59, 0.0, 7.93, 15.24], "volume_change_per_unit_strain": 1.63, "defect": {"change_in_formation_energy_meV": [-45, -20, 0, 13, 17], "mean_distance_from_O_to_its_6_nearest_Ta_Å": [2.219, 2.23, 2.24, 2.251, 2.262]}}, "uniaxial_stress_along_[1 0 0]": {"strain_%": [-1.0, 0.0, 1.0], "stress_GPa": [-6.01, 0.0, 5.63], "volume_change_per_unit_strain": 0.58, "defect": {"change_in_formation_energy_meV": [-3, 0, 9], "mean_distance_from_O_to_its_6_nearest_Ta_Å": [2.237, 2.24, 2.244]}}}, "run_times": ["PBEsol relaxation, in the DFT code (96 atoms): 21 s on 32 vCPUs (AMD EPYC).", "PBEsol relaxation and search for lower states of the perfect supercell, in the DFT code (96 atoms): 102 s on 32 vCPUs (AMD EPYC).", "PBEsol relaxation and search for lower states, in the DFT code (96 atoms): 319 s on 32 vCPUs (AMD EPYC).", "PBEsol relaxations and searches for lower states under strain of the perfect supercell, in the DFT code, 3 runs (96 atoms): 244 to 500 s each on 32 vCPUs (AMD EPYC).", "PBEsol relaxations and searches for lower states under strain, in the DFT code, 3 runs (96 atoms): 652 to 1,261 s each on 32 vCPUs (AMD EPYC, Intel Xeon).", "r²SCAN relaxation and search for lower states of the perfect supercell, in the DFT code (96 atoms): 177 s on 32 vCPUs (AMD EPYC).", "r²SCAN relaxation and search for lower states, in the DFT code (96 atoms): 564 s on 32 vCPUs (Intel Xeon).", "RPBE relaxation and search for lower states of the perfect supercell, in the DFT code (96 atoms): 99 s on 32 vCPUs (AMD EPYC).", "RPBE relaxation and search for lower states, in the DFT code (96 atoms): 355 s on 32 vCPUs (AMD EPYC)."]}